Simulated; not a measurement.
{"formula": "Ti5CrCo6", "space_group": "Cmmm", "property": "Bader charges", "method": {"name": "r²SCAN, with Bader's analysis of the density", "program": "our DFT code", "known_error": "In our tests on over 100 crystals, our DFT code's and VASP's mean charges of an element differed by 0.01 e in the median, and by about 0.3 e at most, in perchlorates, where our DFT code's match a calculation with all the electrons."}, "notes": ["Sites are numbered by element in the order of the structure's list, and are given only where an element's atoms differ by 0.05 e or more.", "A Bader charge is not an oxidation state: in a salt it's usually smaller, and in an alloy it also counts how the atoms share the space.", "Our own script averages the atoms' charges, and gives any maximum of the density on a bond between two like atoms of a non-metal or metalloid to those atoms.", "Electrons between the atoms, as in an electride, count as an atom's unless the density has a maximum there.", "The remaining notes are on the crystal's structure and ground state.", "r²SCAN can give a metal moments that are too large, or that the real one lacks, and can choose the wrong order."], "values": {"mean_charges_e": {"Ti": 1.33, "Cr": 0.47, "Co": -1.19}, "charges_of_unlike_sites_e": {"Co1": -1.15, "Co2": -1.21}, "mean_basin_volumes_Å3": {"Ti": 9.7, "Cr": 12.0, "Co": 16.1}}, "structure": {"cell": {"a": 4.198, "b": 12.582, "c": 5.938}, "sites": [["Ti", "2a", 0, 0, 0], ["Ti", "4i", 0, 0.3333, 0], ["Ti", "4j", 0, 0.339, 0.5], ["Cr", "2d", 0, 0, 0.5], ["Co", "4l", 0, 0.5, 0.2433], ["Co", "8n", 0, 0.1689, 0.25]], "relaxed_in": "r²SCAN", "starting_structure": "a calculated one from the Alexandria database"}, "ground_state": {"method": "r²SCAN", "program": "our DFT code", "energy_above_hull_meV_per_atom": 0, "magnetic_order": "ferromagnetic"}, "run_times": {"this_property": ["Our DFT code, r²SCAN single point with Bader charges (12 atoms, 540 k-points, spin-polarised): 51 s on 16 vCPUs (AMD EPYC)."]}}